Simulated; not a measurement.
{"formula": "Sr2Cu3O4Cl2", "space_group": "I4/mmm", "property": "surface energy and band edges", "of": {"face": "(1 1 2)", "terminations": ["Cu2O2, with Sr at 0.74 Å beneath it as cut", "Sr, with CuO2Cl2 at 0.91 Å beneath it as cut"]}, "method": {"name": "r²SCAN on a slab, with HSE06 for the band edges that are marked so", "program": "dft", "known_error": "Magnets with a gap are untested, and on ten faces of other crystals ionisation energies were on average 0.8 eV too low in r²SCAN and 0.4 eV off in HSE06, and up to 1.7 and 1.1 too low."}, "notes": ["The slab was started in the crystal's magnetic order, and no other was tried at the face.", "The band edges given are the crystal's own.", "The surface stress is rough: in our test on one face of a metal, it went from 0.8 to 1.9 N/m with the mesh and the thickness.", "The moments are sizes, for each element's outermost atoms, however deep those lie. Each is within a sphere whose radius is about 0.4 of its atom's shortest bond, so a change in that bond at the face changes the value by that alone.", "The slab's two sides differ, so its energy and stress are their means, and any pair of numbers is in the order of the terminations.", "The slab's atoms weren't shaken in DFT, so any distortion that orders the orbitals at the face may have been missed. In our tests with a U on six faces whose ions have a choice of orbitals, shaking lowered two surface energies, by 12 and 23%.", "The slab is bare and stoichiometric. A learned potential (PET-OMat) chose its cut and starting positions, from which r²SCAN relaxed it, with its middle held. A reconstruction may have been missed.", "The remaining notes are on the crystal's structure and ground state.", "r²SCAN can choose the wrong magnetic order, or give one to a crystal that really has none."], "caution": "Some of these results are doubtful; see the notes after them.", "values": {"mean_surface_energy_J_per_m2": 0.8, "ionisation_energy_eV": [4.43, 3.39], "electron_affinity_eV": [4.25, 3.21], "ionisation_energy_hse06_eV": [4.76, 4.32], "electron_affinity_hse06_eV": [2.3, 1.86], "work_function_eV": [4.41, 3.38], "mean_tensile_surface_stress_averaged_over_directions_N_per_m": 1.4, "outer_atoms_move_out_from_slab_middle_A": [{"O": -0.04, "Cu": -0.05}, {"Sr": -0.32}], "moment_within_spheres_of_topmost_atoms_μB": [{"Cu": 0.4}, {"Cu": 0.56}], "their_moment_within_spheres_in_the_crystal_μB": [{"Cu": 0.52}, {"Cu": 0.66}]}, "structure": {"cell": {"a": 5.442, "c": 12.76}, "sites": [["Sr", "4e", 0, 0, 0.3622], ["Cu", "2a", 0, 0, 0], ["Cu", "4c", 0, 0.5, 0], ["O", "8h", 0.2515, 0.2515, 0], ["Cl", "4d", 0, 0.5, 0.25]], "relaxed_in": "r²SCAN", "starting_structure": "a measured one from the Crystallography Open Database", "slab": {"atoms": 66, "thickness_A": 19.8, "surface_cell": {"a": 7.45, "b": 7.7, "gamma": 90.0}}}, "ground_state": {"method": "r²SCAN", "program": "dft", "energy_above_hull_meV_per_atom": 23, "magnetic_order": "ferrimagnetic", "kind_of_order_is_decided_in_this_method": false}, "notes_on_the_results": {"notes": ["The slab has no gap. That may be because its faces have states of their own or charge passes between them, but also because its d or f electrons have filled other orbitals than in the crystal, so all its values are doubtful.", "HSE06 was run on a mesh that is coarse for a slab with no gap, so its band edges are less sure.", "HSE06 changes the step in potential across the face by 0.7 eV, far more than usual, so its band edges are less sure.", "The cut breaks 7.0 Sr–Cl (3.07 Å), 5.2 Cu–O (1.92 to 1.94 Å), 3.5 Cu–Cl (3.19 Å) and 3.5 Sr–O (2.60 Å) bonds per nm², for the two new faces together.", "The remaining notes are on the crystal's structure and ground state.", "The magnetic order is undecided, since the lowest states are too close to rank with confidence.", "Without a U, the gap in r²SCAN of a compound with moments on an open d shell can be several times too narrow."]}, "run_times": {"this_property": ["The learned potential PET-OMat, first guess at the structure, which DFT may not use (11 atoms): 9 s on 4 vCPUs (AMD EPYC).", "The learned potential PET-OMat, screening and relaxations of candidate slabs, 3 runs (at most 96 atoms): from 96 s (1 face) to 4.7 min (12 faces) on 16 vCPUs (AMD EPYC), summing to 9.6 min.", "r²SCAN relaxation in a fixed cell, 10 runs (spin-polarised, cell with vacuum): from 25 s (22 atoms, 25 k-points, 4 steps) to 7.2 min (66 atoms, 28 k-points, 5 steps) on 16 vCPUs (AMD EPYC), summing to 33 min.", "r²SCAN single point, 18 runs (spin-polarised): from 22 s (22 atoms, 99 k-points) to 9.6 min (66 atoms, 60 k-points, cell with vacuum) on 16 vCPUs, summing to 64 min.", "r²SCAN single point, 4 runs (spin-polarised): from 27 s (11 atoms, 6×6×6 k-mesh) to 43 s (11 atoms, 176 k-points) on 4 vCPUs (AMD EPYC), summing to 2.6 min.", "r²SCAN single point with band energies, 3 runs (spin-polarised, cell with vacuum): from 75 s (33 atoms, 36 k-points, bands at 28 k-points) to 9.8 min (66 atoms, 60 k-points, bands at 18 k-points) on 16 vCPUs (AMD EPYC), summing to 19 min.", "r²SCAN single point with band energies, 2 runs (11 atoms, bands at 1 k-point, spin-polarised): 9 s (48 k-points) and 18 s (128 k-points) on 4 vCPUs (AMD EPYC).", "HSE06 single point with band energies (11 atoms, 48 k-points, bands at 1 k-point, spin-polarised): 23 s on 16 vCPUs (AMD EPYC).", "HSE06 single point, 4 runs (spin-polarised, cell with vacuum): from 58 s (22 atoms, 9 k-points) to 16 min (88 atoms, 4 k-points) on 16 vCPUs (AMD EPYC), summing to 28 min.", "Together these used 41 vCPU-hours.", "These runs were for 4 cuts of its faces together."]}}